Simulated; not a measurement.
{"material": "amorphous Hf₄₈Zr₃₁Al₂₁ oxynitride with 7% N", "nominal_atomic_percent": {"Al": 7.42, "Hf": 16.96, "N": 4.53, "O": 60.15, "Zr": 10.95}, "how_its_cells_were_made": "The learned potential PET-MAD-S 1.6 cooled 6 melts of about 100 atoms (starting temperature 4200 to 4400 K) at 91 to 98 K/ps, with its pressure corrected to DFT's, to 45% of their starting temperature, and then to 300 K in a few ps. VASP, in r²SCAN+rVV10 without spin, then relaxed each glass's atoms and volume at 0 K. Springs kept the hot anions from pairing. So fast a quench leaves more disorder than a real glass has, and the composition may really crystallise or unmix.", "cell": "Number 4 of 6. One cell's values scatter about the glass's.", "atoms_in_the_cell": {"Al": 8, "Hf": 17, "N": 4, "O": 62, "Zr": 11}, "structure": {"method": "A learned potential's quench, last relaxed in r²SCAN+rVV10 by our DFT code.", "cubic_cell_side_angstrom": 10.713, "positions_angstrom": {"Al": [[6.39, 8.34, 0.6], [0.11, 0.03, 0.21], [10.71, 5.84, 1.81], [8.87, 8.33, 1.61], [5.89, 3.06, 3.4], [10.11, 0.39, 3.19], [9.37, 3.39, 3.84], [8.42, 5.77, 5.34]], "Hf": [[4.11, 1.69, 6.84], [0.52, 8.32, 4.1], [1.81, 9.16, 8.02], [2.05, 1.45, 4.48], [9.93, 8.3, 9.67], [4.66, 5.11, 0.9], [4.22, 7.09, 8.85], [0.91, 4.01, 6.13], [7.86, 6.29, 8.94], [6.12, 3.63, 9.34], [7.73, 5.1, 2.13], [0.05, 2.98, 0.83], [2.48, 5.1, 3.42], [7.63, 9.79, 3.88], [2.61, 7.85, 0.79], [1.5, 2.14, 8.6], [3.58, 2.1, 1.05]], "N": [[9.76, 4.2, 2.23], [3.26, 6.16, 10.38], [2.24, 2.41, 6.36], [4.24, 8.31, 4.44]], "O": [[10.41, 2.69, 7.31], [1.02, 6.53, 3.13], [4.7, 8.64, 1.6], [9.76, 9.24, 2.98], [5.65, 2.0, 2.0], [1.7, 4.25, 8.08], [1.08, 0.29, 7.41], [3.28, 8.88, 9.73], [8.7, 0.8, 7.69], [10.66, 1.22, 9.65], [8.19, 8.37, 8.53], [7.16, 4.53, 5.82], [0.94, 9.53, 9.92], [3.44, 3.84, 2.13], [8.13, 6.51, 6.95], [7.99, 4.18, 8.68], [5.08, 3.3, 7.6], [3.55, 6.44, 2.19], [5.43, 0.17, 7.47], [7.3, 6.31, 3.95], [7.24, 8.63, 2.31], [0.8, 10.58, 4.31], [8.09, 7.57, 0.05], [9.76, 4.54, 5.16], [5.87, 5.74, 9.27], [0.66, 7.24, 0.43], [1.59, 8.48, 5.78], [10.07, 1.85, 4.42], [1.83, 5.63, 5.44], [2.13, 8.96, 2.5], [6.84, 1.8, 9.66], [6.86, 4.28, 0.51], [5.66, 8.33, 9.62], [3.84, 8.69, 7.24], [0.25, 0.98, 1.71], [5.68, 4.74, 2.79], [3.07, 1.11, 2.81], [10.53, 8.74, 7.73], [4.15, 5.67, 4.56], [5.78, 10.5, 3.95], [1.16, 4.8, 0.92], [4.97, 2.81, 4.9], [4.47, 3.41, 10.47], [7.65, 3.33, 3.41], [3.31, 1.09, 8.62], [3.6, 0.32, 5.32], [6.58, 10.19, 0.23], [4.5, 6.14, 7.06], [1.51, 3.41, 4.06], [4.1, 0.28, 0.48], [9.2, 6.68, 2.07], [6.1, 6.62, 1.31], [8.31, 0.62, 2.74], [9.67, 7.37, 5.1], [8.88, 2.18, 0.38], [10.56, 3.73, 9.71], [2.03, 7.07, 8.2], [9.94, 6.29, 9.22], [1.94, 2.35, 10.68], [9.09, 10.13, 5.32], [6.94, 8.8, 5.62], [9.46, 9.64, 0.48]], "Zr": [[7.23, 1.22, 1.0], [8.78, 8.46, 6.64], [3.92, 9.9, 2.92], [8.96, 2.36, 8.98], [5.41, 6.93, 3.27], [5.32, 4.55, 5.99], [10.14, 0.82, 6.39], [3.14, 7.13, 5.88], [1.17, 5.5, 9.61], [4.94, 10.3, 9.53], [5.13, 9.63, 5.84]]}}, "density": {"method": "The volume that VASP's r²SCAN+rVV10 gave after the learned potential's quench.", "known_error": "It was 4% from the measured density (root mean square) in 45 oxide glasses and dense films.", "g_per_cm3": 7.16}, "thermal_conductivity": {"method": "Calculated by the harmonic theory of Allen and Feldman, in r²SCAN+rVV10 without spin, by our plane-wave PAW DFT code. That relaxed the cell's atoms again at its volume, to 0.003 eV/Å, and found its force constants by perturbation theory, at 500 eV and Γ. They were interpolated to 4×4×4 wavevectors, with the long-ranged forces of the Born charges. A mode's diffusivity sums its couplings to the others by the heat flux, and we gave that sum's delta function a Gaussian's standard deviation of 1.2 meV, which is four spacings of the lower half of the modes. The modes have Bose–Einstein statistics, and the structure is frozen at every temperature. Anharmonicity, the long free paths of sound waves, any electrons' heat and a film's interfaces are left out.", "known_error": "It usually reads low, and it failed its check on films. For about 55 bulk oxide glasses at room temperature, it gave a median 0.8 of the measured value, and 0.65 to 1.1 for eight in ten. About a quarter of those were measured as diffusivities, which we multiplied by our own heat capacities. For 19 oxide and nitride films the median was 0.8 too, but that range was 0.5 to 1.6, and it predicted the changes between one laboratory's films no better than assuming none. In–Zn and In–Ga–Zn oxides read 0.45 to 0.75, and no oxide of Hf or Zr could be checked. Other temperatures are nearly unchecked, and the cold values can be much lower still, as Si₃N₄'s was at 100 K.", "at_300_k_w_per_m_k": 0.885, "along_x_y_and_z_at_300_k_w_per_m_k": [0.837, 0.897, 0.923], "by_temperature_w_per_m_k": {"100 K": 0.407, "150 K": 0.581, "200 K": 0.715, "250 K": 0.814, "300 K": 0.885, "400 K": 0.976, "500 K": 1.03, "600 K": 1.06}}, "dielectric_response": {"method": "Perturbation theory in r²SCAN+rVV10 by our DFT code, on a shifted 2×2×2 mesh, with the ions' part from the harmonic modes at Γ. One soft mode can dominate that part in a cell.", "known_error": "These weren't themselves checked against measurements. In 356 oxide cells both constants were a median 2% above those of a method in VASP, whose static constant erred by about 25% against measured oxides. That one was 1.6 to 1.8 times too high for five of nine films with much La or Zr, and only 0.4 to 0.6 of the four highest measured constants, those of Nb₂O₅, SrTa₂O₆, LaLuO₃ and a bismuth borate.", "electronic_dielectric_constant": 4.39, "static_dielectric_constant": 20.1, "mean_born_charges_e": {"Al": 3.09, "Hf": 4.86, "N": -3.0, "O": -2.41, "Zr": 4.91}}, "run_times": ["r²SCAN+rVV10 relaxation, perturbation theory with a field and Allen–Feldman sums in our DFT code (102 atoms): 754 s on 16 vCPUs (AMD EPYC)."]}